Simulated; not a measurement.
{"formula": "Zr5Ru4Ir", "space_group": "P4/mmm", "property": "optical response and colour of a metal", "method": {"name": "r²SCAN", "program": "dft", "known_error": "In our tests on 21 metals, its reflectance near 633 nm missed the measured one by 4 percentage points in the median, but by 19 to 28 in copper, TiN and AuAl₂, and in an earlier test by 38 in VN."}, "notes": ["The spectrum is that of independent particles, without local fields or spin–orbit coupling. The free electrons' damping isn't calculated, but taken as 0.1 eV. The transitions between bands are smeared by 0.1 eV, and their lifetimes, which would smooth peaks and dips, are left out.", "A reflectance is a flat surface's at normal incidence, and the colour is that of its mirror reflection in daylight. They and ε are means over polarisations. The film is free-standing and has that mean ε, and the sunlight is AM1.5G. The sphere is far smaller than the wavelength, and a value for a range is a mean over photon energy. The dip is the lowest clear local minimum from 390 to 750 nm, and its place is only rough.", "The lowest plasmon is taken as the first energy at which ε₁ rises through zero with an ε₂ under 2, or under 5 if that zero is sharp. The strongest peak of energy loss can lie far higher. Over 8 eV ε₁ often grazes zero, so the plasmon can be many eV wide, and another zero could have counted. Its energy hasn't been tested against measurement."], "structure": {"cell": {"a": 3.277, "c": 16.215}, "sites": [["Zr", "1a", 0, 0, 0], ["Zr", "2g", 0, 0, 0.1998], ["Zr", "2g", 0, 0, 0.3995], ["Ru", "2h", 0.5, 0.5, 0.1003], ["Ru", "2h", 0.5, 0.5, 0.3007], ["Ir", "1d", 0.5, 0.5, 0.5]], "relaxed_in": "r²SCAN", "starting_structure": "a calculated one from the Alexandria database"}, "values": {"unscreened_plasma_energy_of_free_electrons_eV": 4.33, "least_unscreened_plasma_energy_over_polarisations_eV": 4.06, "polarisation_of_plasmon_and_onset": "none, as they are those of the mean ε", "lowest_plasmon_eV": 11.76, "interband_onset_eV": null, "reflectance_percent": {"450 nm": 47, "550 nm": 47, "633 nm": 52, "650 nm": 53}, "permittivity_at_633_nm": {"ε1": 2.1, "ε2": 20}, "dip_in_reflectance": {"wavelength_nm": 500, "reflectance_percent": 46}, "interband_ε2": {"0.5 eV": 64, "0.75 eV": 44, "1 eV": 31, "1.25 eV": 26, "1.5 eV": 25, "2 eV": 19, "3 eV": 18, "5 eV": 14}, "colour_CIELAB": {"L*": 75, "a*": 3, "b*": 1, "C*": 3}, "sunlight_absorbed_by_an_opaque_piece_percent": 44, "daylight_through_a_10_nm_film_percent": 25, "width_of_hyperbolic_range_eV": 0.0, "absorption_of_a_small_sphere_in_water_um2_per_um3": {"400 to 700 nm": 11, "700 to 1350 nm": 5.2}, "mean_interband_ε2_from_800_to_2500_nm": 35}, "ground_state": {"method": "r²SCAN", "program": "dft", "energy_above_hull_meV_per_atom": 22, "magnetic_order": "none"}, "notes_on_the_results": {"notes": ["The free electrons' plasma energy is 4.33 eV (4.5 across c and 4.1 along c). The mean ε₁ first rises through zero at 1.27 eV, but with an ε₂ of 27 that is too damped to count as a plasmon. The lowest zero that is sharp, or has little loss, is the plasmon at 11.76 eV.", "Up to 8 eV, the mean ε₂ of the transitions between bands has a local peak of 23 at 3.6 eV. It is already over 1 at 0.3 eV, the lowest energy that is looked at, so no onset is given. A clear window, in which it stays under 1 just above the plasmon, is looked for only where the plasmon lies under 5 eV.", "At 633 nm, depending on the polarisation, it reflects 51% across c and 53% along c, a contrast of 2 points.", "The absorption of a small sphere of it in water has no strong, clear peak between 0.5 and 5 eV, but rises to 39 μm² per μm³ by 5 eV. The sphere's plasmon needs ε₁ near −3.5 and a small ε₂.", "From 1.14 eV to 1.36 eV, ε₁ is negative for one polarisation and positive for another. But to count as hyperbolic it has to be larger in size than ε₂ in both, and no such range is 0.05 eV wide. Within that stretch it comes nearest at 1.24 eV, where ε is −2.3 + 27i across c and 2.5 + 27i along c."]}, "run_times": {"this_property": ["r²SCAN single point with independent-particle optics (10 atoms, 507 k-points, 174 bands, k·p interpolation between the k-points): 2.6 min on 4 vCPUs (AMD EPYC)."]}}